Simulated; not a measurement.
{"formula": "Co2V2O7", "space_group": "C2/m", "property": "dielectric response", "method": {"name": "r²SCAN+U (U = 2.3 eV on Co and 1 eV on V) finite displacements for the vibrations and the Born charges, by forces and Berry phases, and HSE06 perturbation theory for the electronic permittivity, at 0 K, in its magnetic order", "program": "dft", "known_error": "In our tests of this method on magnetic insulators in which HSE06 gave a value, most of them with a U, the electronic permittivity was typically 5% from the measured one (12 crystals, whose mean errors reached 10%), and the static one typically 7% (15, many measured at room temperature, whose mean errors reached 21%)."}, "notes": ["Perturbation theory here doesn't take r²SCAN with spin, so the electronic permittivity is HSE06's, on the same structure.", "The indices and the reflectance, at normal incidence, hold well below the gap and above the vibrations, and the polarisability is by Clausius and Mossotti's relation. A single permittivity is a mean over directions, and the single index and the reflectance follow from the mean electronic permittivity. The principal indices are listed lowest first, and the birefringence is their spread.", "Tensors have x along a and y in the plane of a and b, and a Born tensor is that of the atom at its site's listed position, with a row for each direction of the field. An element's sites are numbered in the structure's order.", "The listed frequencies are harmonic, at Γ and transverse, with each degenerate set given once. Stability away from Γ wasn't calculated.", "The remaining notes are on the crystal's structure and ground state.", "In our tests on oxides, the gap in r²SCAN with a U missed measured ones by 0.5 eV on average, and was about as often too wide as too narrow.", "r²SCAN+U can choose the wrong magnetic order, or give one to a crystal that really has none."], "structure": {"cell": {"a": 6.384, "b": 8.53, "c": 4.963, "beta": 102.07}, "sites": [["Co", "4g", 0, 0.3134, 0], ["V", "4i", 0.2464, 0, 0.401], ["O", "2c", 0, 0, 0.5], ["O", "4i", 0.4194, 0, 0.7252], ["O", "8j", 0.2336, 0.1684, 0.2136]], "relaxed_in": "r²SCAN+U (U = 2.3 eV on Co and 1 eV on V)", "starting_structure": "a calculated one from the Open Quantum Materials Database"}, "values": {"static_permittivity": 57.1, "electronic_permittivity": 4.95, "ionic_permittivity": 52.1, "refractive_index": 2.22, "principal_refractive_indices": [2.198, 2.212, 2.263], "birefringence": 0.065, "reflectance_below_the_gap": 0.144, "electronic_polarisability_Å3_per_formula_unit": 17.9, "static_permittivity_tensor": [[143, 0, -19.5], [0, 13.1, 0], [-19.5, 0, 15.1]], "electronic_permittivity_tensor": [[5.12, 0, -0.03], [0, 4.83, 0], [-0.03, 0, 4.9]], "born_charges_e": [{"site": "Co", "mean": 2.75, "tensor": [[2.75, 0, -0.08], [0, 2.59, 0], [0.02, 0, 2.91]]}, {"site": "V", "mean": 5.37, "tensor": [[6.86, 0, -0.33], [0, 4.7, 0], [-0.32, 0, 4.54]]}, {"site": "O1", "mean": -3.09, "tensor": [[-7.48, 0, 1.99], [0, -0.64, 0], [2.06, 0, -1.17]]}, {"site": "O2", "mean": -2.32, "tensor": [[-2.66, 0, -1.42], [0, -1.07, 0], [-0.94, 0, -3.22]]}, {"site": "O3", "mean": -2.13, "tensor": [[-1.61, -0.21, 0.42], [-0.06, -2.95, 1.6], [0.1, 1.59, -1.82]]}], "infrared_active_frequencies_cm-1": [60, 102, 121, 186, 189, 284, 293, 305, 362, 400, 491, 613, 753, 756, 909], "permittivity_that_each_adds": [34.2, 1.53, 8.9, 2.72, 0.06, 0.73, 0.32, 0.59, 0.02, 0.18, 0.04, 1.11, 0.77, 0.78, 0.18], "other_optical_frequencies_cm-1": [72, 153, 167, 183, 264, 282, 287, 335, 340, 377, 406, 488, 769, 851, 857], "highest_polar_longitudinal_frequency_cm-1": 1025}, "ground_state": {"method": "r²SCAN+U", "program": "dft", "energy_above_hull_meV_per_atom": 31, "magnetic_order": "antiferromagnetic"}, "notes_on_the_results": {"notes": ["Of the 52.1 that the ions add to the mean permittivity, 34.2 comes from the vibration at 60 cm⁻¹ (kinetic energy 61% O and 35% V) and 8.90 from that at 121 cm⁻¹ (59% Co and 33% O). The polar vibrations' mean frequency, weighted by what each adds and taken over inverse squares, is 71 cm⁻¹.", "The lowest optical vibration's kinetic energy is 61% O and 35% V, and the highest one's 99% O.", "The structure's symmetry forbids piezoelectricity.", "For comparison, the crystal was relaxed again and calculated wholly in PBEsol, with a U of 3.32 eV on Co and 2.4 eV on V. Its volume there is 1.4% smaller. Its gap on the k-mesh is then 1.59 eV. That gives a mean electronic permittivity of 6.49 and a static one of 45.9, with the lowest vibration at 58 cm⁻¹. That relaxation, and any run in PBEsol with phonons or Berry phases, count in this record's times, but not in its values.", "The remaining notes are on the crystal's structure and ground state.", "The crystal lies 31 meV per atom above another structure of this formula, a measured one (COD 9007600) in space group P2_1/c."]}, "run_times": {"this_property": ["r²SCAN+U finite-difference Γ-point phonons with their ground state (22 atoms, 75 k-points, spin-polarised): 15 min on 16 vCPUs (Intel Xeon).", "r²SCAN+U single point with Berry-phase polarisation, 21 runs (22 atoms, 108 k-points, spin-polarised): 25 to 99 s each on 16 vCPUs (Intel Xeon), summing to 24 min.", "HSE06 single point (22 atoms, 18 k-points, spin-polarised): 4.3 min on 16 vCPUs (Intel Xeon).", "HSE06 DFPT permittivity and Born charges with their ground state (22 atoms, 18 k-points, further k-points of its own for the field's response, spin-polarised): 4.5 min on 32 vCPUs (Intel Xeon).", "PBEsol+U single point, 4 runs (22 atoms, spin-polarised): from 15 s (24 k-points, light settings) to 29 s (45 k-points) on 4 vCPUs (Intel Xeon), summing to 86 s.", "PBEsol+U single point (22 atoms, 147 k-points, spin-polarised): 17 s on 16 vCPUs (Intel Xeon).", "PBEsol+U search for the lowest filling of the orbitals, 2 runs (22 atoms, 12 k-points, spin-polarised, light settings): 16 s to 2.8 min each on 4 vCPUs (Intel Xeon).", "PBEsol+U relaxation (22 atoms, 45 k-points, spin-polarised, 7 steps): 20 s on 16 vCPUs (Intel Xeon).", "PBEsol+U single point with band energies, 3 runs (22 atoms, 147 k-points, spin-polarised): from 14 s (bands at 15 k-points) to 32 s (bands at 91 k-points) on 16 vCPUs (Intel Xeon), summing to 61 s.", "PBEsol+U DFPT Γ-point phonons, permittivity and Born charges with their ground state (22 atoms, 75 k-points, 144-point k-mesh for the field's response in a reduced basis, spin-polarised): 66 min on 16 vCPUs (Intel Xeon).", "Together these used 32 vCPU-hours."]}}